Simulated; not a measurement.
{"formula": "GaAsO4", "space_group": "I4_1md", "property": "electric field gradients and quadrupole couplings", "method": {"name": "r²SCAN", "program": "dft", "known_error": "In our tests on 74 crystals, 83 quadrupole couplings of various elements lay typically 10% from the measured ones, and within 25% four times in five, though small ones can be far off."}, "notes": ["The gradients are for atoms at rest. Vzz is the tensor's principal value of largest size. A coupling is the size of eQVzz/h, for the isotope's tabulated quadrupole moment Q (Stone, IAEA, INDC(NDS)-0833, 2021). A site's number counts its element's sites in the structure's order.", "The remaining notes are on the crystal's structure and ground state.", "The gap in r²SCAN is typically 20 to 30% too narrow, by our tests."], "caution": "Some of these results are doubtful; see the notes after them.", "structure": {"cell": {"a": 6.282, "c": 5.801}, "sites": [["Ga", "4a", 0, 0, 0], ["As", "4a", 0, 0, 0.4821], ["O", "8b", 0, 0.1904, 0.7291], ["O", "8b", 0, 0.1931, 0.2603]], "relaxed_in": "r²SCAN", "starting_structure": "a calculated one from the Open Quantum Materials Database"}, "values": {"sites": {"Ga": {"Vzz_1e21_V_per_m2": 3.75, "asymmetry": 0.23, "isotope": "69Ga", "quadrupole_coupling_size_MHz": 15.5, "highest_NQR_line_MHz": 7.82}, "As": {"Vzz_1e21_V_per_m2": 11.6, "asymmetry": 0.02, "Vzz_axis": "at right angles to c (towards a neighbouring O)", "isotope": "75As", "quadrupole_coupling_size_MHz": 87.3, "highest_NQR_line_MHz": 43.7}, "O1": {"Vzz_1e21_V_per_m2": -14.1, "asymmetry": 0.87, "isotope": "17O", "quadrupole_coupling_size_MHz": 8.72, "highest_NQR_line_MHz": 2.36}, "O2": {"Vzz_1e21_V_per_m2": 12.9, "asymmetry": 0.93, "isotope": "17O", "quadrupole_coupling_size_MHz": 7.96, "highest_NQR_line_MHz": 2.13}}}, "ground_state": {"method": "r²SCAN", "program": "dft", "energy_above_hull_meV_per_atom": 54, "magnetic_order": "none"}, "notes_on_the_results": {"notes": ["Among the atoms of As, Vzz lies along 2 different directions.", "By Löwdin's projections, As's p orbital along the axis of Vzz holds 0.66 electrons, and the two across it 0.65 each on average. These counts move charge from anions to cations, so they compare only between sites with like neighbours, and to about 0.03 electron. In our tests an imbalance of under 0.2 electron followed the gradient poorly.", "Where the asymmetry is near 1, Vzz's sign and axis say little.", "The remaining notes are on the crystal's structure and ground state.", "The crystal lies 54 meV per atom above another structure of this formula, a measured one (COD 1518033) in space group P3_121."]}, "run_times": {"this_property": ["r²SCAN single point with electric field gradients (12 atoms, 7×7×7 k-mesh): 16 s on 4 vCPUs (Intel Xeon).", "r²SCAN single point (12 atoms, 7×7×7 k-mesh): 27 s on 4 vCPUs (Intel Xeon).", "Together these used 2.9 vCPU-minutes."]}}